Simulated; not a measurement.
{"formula": "YAu2Al3", "space_group": "C2/m", "property": "relaxed structure and formation energy", "method": {"name": "r²SCAN", "program": "our DFT code", "known_error": "On alloys and other crystals with few anions or none in our tests, it missed measured formation enthalpies by 0.05 eV per atom and volumes by 1.5% on average. Its competing phases and elements may have used any of our builds. Put on one zero, their energies agreed within 0.13 meV per atom in nine of ten, but about one magnetic run in fifty ended in another state."}, "notes": ["A learned potential took the relaxation's first steps, and DFT finished it. No distortion of lower symmetry was looked for, except any that an order of spins or orbitals brings, so the crystal may be unstable against one.", "The values with spin–orbit coupling rest on a further run, with no atom moved. All the others leave it out. In our tests on six compounds, our DFT code and VASP differed by 0.01 eV per atom on average in the coupling's effect on the formation energy.", "The hull is built from a list of measured and predicted phases of these elements, in the same method. Most of those were relaxed by a learned potential and then loosely by DFT, which in a few left the potential's cell as it was.", "In our tests the cohesive energies of 22 transition metals missed by 0.4 eV per atom on average, and a compound carries its elements' errors in proportion.", "The states at the Fermi level are averaged over about 0.1 eV.", "A label such as Y1 counts that element's sites, in the structure's order.", "The formation energy is relative to hcp Y (ferromagnetic in r²SCAN, unlike the real metal; the moments lower that metal by about 40 meV per Y atom), fcc Au and fcc Al.", "Our list of phases has no other structure of this formula, so none was compared."], "values": {"formation_energy_eV_per_atom": -0.695, "energy_above_hull_meV_per_atom": 22, "cohesive_energy_eV_per_atom": 4.32, "band_gap_eV": 0.0, "states_at_fermi_level_per_eV_per_atom": 0.3, "unenhanced_sommerfeld_coefficient_mJ_per_K2_per_mol_of_atoms": 0.71, "density_g_per_cm3": 8.26, "volume_Å3_per_atom": 18.9, "magnetic_order": "none", "formation_energy_with_spin_orbit_eV_per_atom": -0.727, "band_gap_with_spin_orbit_eV": 0.0, "states_at_fermi_level_with_spin_orbit_per_eV_per_atom": 0.31, "dimensions_of_bonding": 3, "is_polar": false, "nearest_neighbours_Å": {"Au–Al": 2.48, "Y–Au": 3.15}, "neighbours": {"Y1": "6 Au (4 at 3.15 and 2 at 3.22 Å) and 10 Al (4 at 3.26, 2 at 3.50 and 4 at 3.60 Å)", "Y2": "6 Au (2 at 3.20, 2 at 3.27 and 2 at 3.32 Å) and 10 Al at 3.21 to 3.67 Å", "Au1": "6 Al at 2.57 to 2.63 Å and 3 Y (1 at 3.22 and 2 at 3.32 Å)", "Au2": "7 Al at 2.48 to 2.72 Å, 2 Y at 3.20 Å and 1 Au at 3.21 Å", "Au3": "5 Al at 2.55 to 2.77 Å, 4 Y (2 at 3.15 and 2 at 3.27 Å) and 1 Au at 3.21 Å", "Al1": "4 Au (2 at 2.56 and 2 at 2.77 Å), 4 Al at 2.74 Å and 4 Y at 3.54 Å", "Al2": "4 Au (2 at 2.60 and 2 at 2.72 Å), 5 Al (2 at 2.74, 1 at 2.80 and 2 at 3.21 Å) and 3 Y (1 at 3.21 and 2 at 3.50 Å)", "Al3": "4 Au (1 at 2.48, 1 at 2.57 and 2 at 2.62 Å), 5 Al (1 at 2.80, 2 at 2.89 and 2 at 3.19 Å) and 3 Y (2 at 3.31 and 1 at 3.67 Å)", "Al4": "4 Au (1 at 2.55, 1 at 2.58 and 2 at 2.62 Å), 1 Al at 2.68 Å and 4 Y (2 at 3.27 and 2 at 3.60 Å) [2 more Al at 3.39 Å]", "Al5": "4 Au (1 at 2.60, 1 at 2.62 and 2 at 2.63 Å), 5 Al (1 at 2.68, 2 at 2.89 and 2 at 3.21 Å) and 3 Y (2 at 3.26 and 1 at 3.48 Å)"}, "lowest_mixture_of_other_formulas": [{"formula": "Y4Au9Al13", "space_group": "P-6m2", "share_of_atoms": 0.788, "formation_energy_eV_per_atom": -0.708, "structure_is_by_analogy": true}, {"formula": "Y3Au4Al7", "space_group": "C2/m", "share_of_atoms": 0.212, "formation_energy_eV_per_atom": -0.75, "structure_is_from": "Alexandria"}], "energy_above_that_mixture_meV_per_atom": 22}, "structure": {"cell": {"a": 16.737, "b": 4.176, "c": 10.121, "beta": 105.92}, "sites": [["Y", "2a", 0, 0, 0], ["Y", "4i", 0.156, 0, 0.7051], ["Au", "4i", 0.1991, 0, 0.1201], ["Au", "4i", 0.3553, 0, 0.5392], ["Au", "4i", 0.4749, 0, 0.218], ["Al", "2d", 0, 0.5, 0.5], ["Al", "4i", 0.0428, 0, 0.3583], ["Al", "4i", 0.2132, 0, 0.3798], ["Al", "4i", 0.3331, 0, 0.0416], ["Al", "4i", 0.3722, 0, 0.802]], "relaxed_in": "r²SCAN", "before_relaxation": {"source": "a calculated one from the Alexandria database", "space_group": "C2/m", "cell": {"a": 16.844, "b": 4.209, "c": 10.155, "beta": 105.38}, "sites": [["Y", "2a", 0, 0, 0], ["Y", "4i", 0.1576, 0, 0.706], ["Au", "4i", 0.1983, 0, 0.1187], ["Au", "4i", 0.3545, 0, 0.5382], ["Au", "4i", 0.4733, 0, 0.2177], ["Al", "2d", 0, 0.5, 0.5], ["Al", "4i", 0.0418, 0, 0.3586], ["Al", "4i", 0.2129, 0, 0.3794], ["Al", "4i", 0.3331, 0, 0.0422], ["Al", "4i", 0.3739, 0, 0.8033]]}}, "notes_on_the_results": {"notes": ["The relaxed crystal is itself among the listed phases, one from Alexandria.", "No lower state came from starting with parallel or opposed spins."]}, "run_times": {"relaxation_and_ground_state": ["The learned potential PET-MAD, first guess at the structure, which DFT may not use (18 atoms): 13 s on 4 vCPUs (AMD EPYC).", "Our DFT code, r²SCAN single point (18 atoms, 36 k-points, spin-polarised): 25 s on 4 vCPUs (AMD EPYC).", "Our DFT code, r²SCAN single point, 14 runs: from 8 s (18 atoms, 120 k-points, light settings) to 39 s (36 atoms, 60 k-points, spin-polarised, light settings) on 16 vCPUs (AMD EPYC), summing to 4.3 min.", "Our DFT code, r²SCAN relaxation, 2 runs (18 atoms): 17 s (120 k-points, 6 steps) and 28 s (288 k-points, 4 steps) on 16 vCPUs (AMD EPYC).", "Our DFT code, r²SCAN single point with band energies (18 atoms, 144 k-points, bands at 229 k-points): 21 s on 16 vCPUs (AMD EPYC).", "Our DFT code, r²SCAN single point with density of states (18 atoms, 60 k-points, 480-point k-mesh for the density of states): 18 s on 16 vCPUs (AMD EPYC).", "Our DFT code, r²SCAN+SOC single point with density of states (18 atoms, 60 k-points, 480-point k-mesh for the density of states): 56 s on 16 vCPUs (AMD EPYC).", "Together these used 1.8 vCPU-hours."]}}